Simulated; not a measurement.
{"material": "A free film of rutile (P4₂/mnm) SnO2 with (110) faces, 6 layers of cations thick, in a 2×1 cell, at its crystal's own lattice, bare", "series": ["A free film of a compound in the phase rutile (P4₂/mnm) with (110) faces, 6 layers of cations thick, in a 2×1 cell, at its crystal's own lattice, bare. What changes is the compound."], "method": "Plane-wave PAW DFT in VASP 6.6.1, with static nuclei and a 600 eV cutoff, on a neutral periodic film of Sn24O48 with 14 Å of vacuum and a dipole correction. It was cut from the crystal's r²SCAN+rVV10 structure (indexed on a cell of 4.748, 4.748 and 3.201 Å at 90.0°, 90.0° and 90.0°), with a face of 6.401 × 6.715 Å at 90.0°. Energies are on a 2×2 k-mesh that is shifted off Γ. Levels are on a 3×4 one with Γ, which can miss a band's edge, and so are HSE06's energies, as differences from r²SCAN+rVV10's. One-shot HSE06 is HSE06's energy and levels on r²SCAN+rVV10's orbitals, without self-consistency. There is no vibrational energy, substrate or electrode. The learned potential PET-MAD, with an electrostatic term of ours, relaxed 233 arrangements of a face on 1 cut between the layers of cations, with the inside held, and then 14 whole films. With its steps, r²SCAN+rVV10 relaxed 1 structure. No larger cell was searched, and no other phase unless the film fell into it. Every atom was free, with no symmetry. The other functionals' values are single points on that structure and on its crystal's. By our own marks, a film keeps its phase if at most a twentieth of its middle layers' bonds break, as few are new, and as vectors they lie within 0.35 Å of the crystal's on average. A bond that moves by over 1.2 Å counts as broken.", "known_errors": ["r²SCAN+rVV10's bare surface energies, as means over Wulff shapes, against 17 measured on oxides, nearly all by calorimetry on powders: 28% off on average (our mark is 25%), and 7 are too large in size; the changes between them are 79% off (mark 50%), and 37 of 49 go the right way. This missed our marks. The measurements disagree too: monoclinic ZrO2 has 3.45 J/m² by its heat of solution (Radha et al., 2009), and 1.93 by that of adsorbing water (Drazin and Castro, 2015).", "r²SCAN+rVV10's shifts of the outer atoms, against 18 from diffraction on TiO2, Al2O3, MgO and ZnO: 64% off on average (our mark is 40%), and 12 are too large in size; 16 of 18 have the right sign. This missed our marks.", "The crystals' ionisation energies in HSE06, one-shot or self-consistent, against 9 from photoemission on oxides and GaN: 7% off on average (our mark is 10%), and 3 are too large in size; the changes between them are 71% off (mark 50%), and 24 of 27 go the right way. This missed our marks.", "A search with twice the effort, from another seed, found a lower form, by over 0.02 J/m², in 0 of 40 bare films that keep their phase. The largest gain was 0.00 J/m², or 0% of their mean surface energy.", "The records give the forms so found, but a film with no such start may have missed as much.", "In PBEsol, Quantum ESPRESSO's energies for each area differ from VASP's by 1.1% on average, in 82 of our bare films.", "On average over the 16 of our bare SnO2 films that had both, one-shot HSE06 differs from self-consistent HSE06 by 1.1% in the energy for each area, +0.05 eV (+0.6%) in the ionisation energy and +0.01 eV (+0.5%) in the gap."], "thickness_at_the_crystal's_density_nm": 2.01, "r²SCAN+rVV10_phase": "Of the 60 bonds that its middle has as cut, it has broken 0, and it has made 0 new. As vectors they lie 0.04 Å from the crystal's. The coordination there is 6.0. So it keeps its phase.", "energies": {"about": "The film's energy over that of its crystal, for the area of its two faces, so it's their mean.", "surface_energy_J_per_m2": {"r²SCAN+rVV10": 1.538, "r²SCAN": 1.326, "PBEsol": 1.157, "LDA": 1.361, "one-shot HSE06": 1.236, "spread_as_percent_of_the_main_value": 25}, "the_compound's_usual_phase": "rutile (P4₂/mnm)", "the_film's_energy_over_that_phase's_crystal_meV_per_cation": {"r²SCAN+rVV10": 343.8, "r²SCAN": 296.4, "PBEsol": 258.6, "LDA": 304.3, "one-shot HSE06": 276.4}}, "r²SCAN+rVV10_stress": {"about": "The film's stress beyond its crystal's, as the mean of its two faces. It's positive where a face would shrink, and x is along the cell's first axis.", "surface_stress_N_per_m": {"xx": 3.07, "yy": -0.82, "xy": 0.0}}, "levels_eV": {"the_top's_vacuum_over_the_bottom's": {"r²SCAN+rVV10": 0.0, "r²SCAN": 0.0, "PBEsol": 0.0, "LDA": 0.0}, "about_the_edges": "Against the vacuum beside each face. The film's own edges are its last filled and first empty levels, wherever in the film they lie. The crystal's edges are those of the bulk, placed by the mean potential at the middle layers' cations, so they leave out surface states and confinement.", "the_film's_own_edges": {"r²SCAN+rVV10": {"top": {"ionisation_energy": 7.77, "electron_affinity": 6.42}, "bottom": {"ionisation_energy": 7.77, "electron_affinity": 6.42}, "gap": 1.35}, "one-shot HSE06": {"top": {"ionisation_energy": 8.65, "electron_affinity": 6.25}, "bottom": {"ionisation_energy": 8.65, "electron_affinity": 6.25}, "gap": 2.4}}, "the_crystal's_edges": {"r²SCAN+rVV10": {"top": {"ionisation_energy": 8.28, "electron_affinity": 6.5}, "bottom": {"ionisation_energy": 8.28, "electron_affinity": 6.5}, "gap": 1.78}, "one-shot HSE06": {"top": {"ionisation_energy": 9.14, "electron_affinity": 6.28}, "bottom": {"ionisation_energy": 9.14, "electron_affinity": 6.28}, "gap": 2.87}}}, "r²SCAN+rVV10_structure": {"about": "Coordinations are Hoppe's effective ones, with their weighted bond lengths. An anion's charge is Bader's, with its hydrogens'. A face's anions are those down to 1.2 Å under its outer layer of cations.", "space_group_within_0.05_A": "P2/m", "its_cut_leaves_two_like_faces": true, "the_crystal": {"coordination": 6.0, "bond_A": 2.061, "bader_charge_e": 2.61, "anions": ["8 O on 3 cations at 2.06 Å, -1.30 e"]}, "layers_of_cations_from_the_top": {"coordination": [5.3, 6.0, 6.0, 6.0, 6.0, 5.3], "bond_A": [2.051, 2.061, 2.06, 2.06, 2.061, 2.051], "bader_charge_e": [2.52, 2.6, 2.6, 2.6, 2.6, 2.52]}, "spacings_between_them_A": [3.399, 3.353, 3.353, 3.353, 3.399], "their_changes_from_the_crystal's_percent": [1.2, -0.1, -0.1, -0.1, 1.2], "each_face's_anions_and_any_foreign_ones_inside": {"top": ["2 O on 2 cations at 1.98 Å, -1.21 e", "4 O on 3 cations at 2.07 Å, -1.26 e"], "bottom": ["2 O on 2 cations at 1.98 Å, -1.21 e", "4 O on 3 cations at 2.07 Å, -1.26 e"]}, "cell_A": [[6.401, 0.0, 0.0], [0.0, 6.715, 0.0], [0.0, 0.0, 33.5]], "fractional_positions": {"O": "0.0001 0.0044 0.7917; 0.5001 0.0044 0.7917; 0.2501 0.6891 0.7545; 0.7501 0.6891 0.7544; 0.7501 0.3177 0.7543; 0.2501 0.3177 0.7543; 0.0001 0.0027 0.7135; 0.5001 0.0027 0.7135; 0.0001 0.5022 0.6871; 0.5001 0.5022 0.6871; 0.2501 0.8057 0.6506; 0.7501 0.8057 0.6506; 0.2501 0.1981 0.6504; 0.7501 0.1981 0.6504; 0.0001 0.5019 0.6094; 0.5001 0.5019 0.6094; 0.0001 0.0009 0.5908; 0.5001 0.0009 0.5908; 0.2501 0.3067 0.5496; 0.7501 0.3067 0.5496; 0.2501 0.6949 0.5494; 0.7501 0.6949 0.5494; 0.5001 0.0008 0.5128; 0.0001 0.0008 0.5128; 0.0001 0.4995 0.4872; 0.5001 0.4995 0.4872; 0.2501 0.8055 0.4506; 0.7501 0.8055 0.4506; 0.2501 0.1937 0.4504; 0.7501 0.1937 0.4504; 0.0001 0.4995 0.4092; 0.5001 0.4995 0.4092; 0.0001 0.9984 0.3905; 0.5001 0.9984 0.3905; 0.2501 0.3022 0.3496; 0.7501 0.3022 0.3496; 0.2501 0.6946 0.3494; 0.7501 0.6946 0.3494; 0.5001 0.9981 0.3129; 0.0001 0.9981 0.3129; 0.0001 0.4975 0.2865; 0.5001 0.4975 0.2865; 0.2501 0.1825 0.2457; 0.7501 0.1825 0.2457; 0.2501 0.8111 0.2456; 0.7501 0.8111 0.2456; 0.0001 0.4959 0.2083; 0.5001 0.4959 0.2083", "Sn": "0.2501 0.0034 0.7569; 0.7501 0.0034 0.7569; 0.0001 0.5033 0.7463; 0.5001 0.5033 0.7463; 0.0001 0.0019 0.6530; 0.5001 0.0019 0.6530; 0.7501 0.5019 0.6473; 0.2501 0.5019 0.6473; 0.2501 0.0008 0.5520; 0.7501 0.0008 0.5520; 0.0001 0.5007 0.5480; 0.5001 0.5007 0.5480; 0.0001 0.9996 0.4519; 0.5001 0.9996 0.4519; 0.7501 0.4996 0.4480; 0.2501 0.4996 0.4480; 0.7501 0.9984 0.3527; 0.2501 0.9984 0.3527; 0.0001 0.4984 0.3470; 0.5001 0.4984 0.3470; 0.0001 0.9969 0.2537; 0.5001 0.9969 0.2537; 0.2501 0.4968 0.2431; 0.7501 0.4968 0.2431"}}, "run_times": ["a crystal's r²SCAN+rVV10 relaxation in VASP, with steps from PET-MAD (6 atoms): 398 s on 16 vCPUs (AMD EPYC).", "a search of the faces with the learned potential PET-MAD, 4 runs (36 to 72 atoms): 105 to 244 s each on 16 vCPUs (Intel Xeon).", "a film's r²SCAN+rVV10 relaxation in VASP, with steps from PET-MAD (36 atoms): 1,744 s on 16 vCPUs (AMD EPYC).", "a film's r²SCAN+rVV10 relaxation in VASP, with steps from PET-MAD (72 atoms): 2,967 s on 32 vCPUs (AMD EPYC).", "a film's single points in VASP, in r²SCAN+rVV10, r²SCAN, PBEsol and the LDA, with Bader's charges by critic2 (72 atoms): 3,574 s on 32 vCPUs (AMD EPYC).", "a film's one-shot HSE06 single point in VASP, after one in r²SCAN+rVV10 (72 atoms): 5,368 s on 32 vCPUs (Intel Xeon).", "a crystal's single points in VASP, in r²SCAN+rVV10, r²SCAN, PBEsol and the LDA, with Bader's charges by critic2 (12 atoms): 449 s on 8 vCPUs (AMD EPYC).", "a crystal's one-shot HSE06 single point in VASP, after one in r²SCAN+rVV10, 2 runs (6 to 12 atoms): 343 to 900 s each on 16 vCPUs (AMD EPYC, Intel Xeon).", "a crystal's single points in VASP, in r²SCAN+rVV10, r²SCAN, PBEsol and the LDA, with Bader's charges by critic2 (6 atoms): 265 s on 16 vCPUs (Intel Xeon)."]}